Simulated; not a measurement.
{"formula": "CsB5O6(OH)4·2H2O", "space_group": "C2/c", "property": "refractive index and optical absorption", "method": {"name": "r²SCAN+rVV10 by independent particles, moved to HSE06's gap, without excitons, local fields, phonons or spin–orbit coupling", "program": "dft", "known_error": "In our tests on 54 crystals with direct gaps over 1.2 eV, it missed the refractive index measured below the gap by 3% on average, while Abbe numbers were about a quarter too high, and absorption near the edge was often only half the measured."}, "notes": ["Local fields would lower the index and the absorption most for light polarised perpendicular to its layers. In our tests on four layered semiconductors, that index less the one within the layers was 0.2 to 0.6 too high, so a large birefringence may be half the real one, and a small one many times too small or of the wrong sign.", "The onsets share the error of HSE06's gap. In our tests on 19 crystals other than halides to which it gave over 6 eV, HSE06 missed the measured gap, mostly an edge of absorption, by 0.65 eV on average, and was usually too narrow.", "The remaining notes are on the crystal's structure and ground state.", "The gap in r²SCAN+rVV10 is typically 20 to 30% too narrow, by our tests."], "values": {"refractive_index_at_long_wavelengths": 1.49, "electronic_permittivity": 2.23, "refractive_index_at_589_nm": 1.5, "refractive_index_at_589_nm_by_polarisation": {"along a": 1.47, "along b": 1.5, "perpendicular to the ab plane": 1.53}, "birefringence_at_long_wavelengths": 0.056, "birefringence_at_589_nm": 0.058, "abbe_number": 86, "onset_of_direct_absorption_at_1_per_μm_eV": 8.28, "onset_above_band_gap_eV": 0.65, "onset_of_direct_absorption_at_10_per_μm_eV": 9.41, "direct_absorption_at_589_nm_per_μm": 0, "efficiency_of_an_ideal_solar_cell_0.5_μm_thick_by_direct_absorption_percent": 0.0}, "structure": {"cell": {"a": 7.88, "b": 11.995, "c": 11.721, "beta": 93.92}, "sites": [["Cs", "4e", 0, 0.2203, 0.25], ["H", "8f", 0.1995, 0.0766, 0.5194], ["H", "8f", 0.1845, 0.516, 0.2477], ["H", "8f", 0.2235, 0.4426, 0.0686], ["H", "8f", 0.2044, 0.0946, 0.7438], ["B", "4e", 0, 0.7193, 0.25], ["B", "8f", 0.0697, 0.2138, 0.5569], ["B", "8f", 0.1282, 0.3633, 0.9309], ["O", "8f", 0.0362, 0.2932, 0.9963], ["O", "8f", 0.0904, 0.2083, 0.6731], ["O", "8f", 0.1227, 0.3535, 0.815], ["O", "8f", 0.1459, 0.1435, 0.4858], ["O", "8f", 0.2285, 0.4427, 0.9839], ["O", "8f", 0.2137, 0.4481, 0.2074]], "relaxed_in": "r²SCAN+rVV10", "starting_structure": "a measured one from the Crystallography Open Database"}, "ground_state": {"method": "r²SCAN+rVV10", "program": "dft", "energy_above_hull_meV_per_atom": 2, "magnetic_order": "none"}, "notes_on_the_results": {"notes": ["Every transition is moved up by 1.30 eV, which makes the least direct gap 7.63 eV, as in HSE06. That is also its band gap.", "The transition across r²SCAN+rVV10's least direct gap, at Γ, is forbidden or nearly so: its Kane energy 2|p|²/m is under 0.01 eV. The first transition at that point whose mean Kane energy is 1 eV or more lies 0.74 eV higher.", "Direct absorption that is under 1 per μm, but can still matter in a thick piece, begins at the least direct gap of 7.63 eV.", "Some polarisation reaches 1 per μm at 8.14 eV, and at 8.59 eV all of them do, a spread of 0.45 eV. The first polarisation lies at 39° from a and the last at 25° from c, 73° apart.", "Up to 15 eV, the mean ε₂, smoothed, has peaks of 1.5 at 9.8 eV and 2.2 at 10.7 eV.", "The remaining notes are on the crystal's structure and ground state.", "Its volume ends 6% smaller than in the measured structure from which it began. The calculation leaves out thermal and zero-point expansion."]}, "run_times": {"this_property": ["HSE06 single point with band energies (52 atoms, 12 k-points, bands at 3 k-points): 43 s on 16 vCPUs (AMD EPYC).", "r²SCAN+rVV10 single point with independent-particle optics, 2 runs (52 atoms, 32 k-points): 26 s (1 k-point for the optics, 94 empty bands) and 5.8 min (139 empty bands) on 16 vCPUs (AMD EPYC).", "Together these used 1.8 vCPU-hours."]}}